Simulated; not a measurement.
{"film": "Mo3Si", "face": "Mo₃Si(110)", "precursor": "MoO2Cl2", "co_reactants": ["SiH3N(CH3)2"], "about": "A calculated cycle of thermal atomic layer deposition (ALD), in growth on one face of the film itself, so it says nothing of nucleation on another material. Its values are calculated, and use a measurement only where they say so. The precursor and the process may never have been tried, and volatility wasn't calculated. * marks an adsorbed species, (g) a gas and (s) a solid. Formulas show which atoms are joined, and no multiple bonds.", "caveat": "In rev-vdW-DF2's tests of this slab with Cl, CO and an adatom, a finer k-mesh than the energies' moved an energy of adsorption by up to 0.008 eV (0.5%), a wider cell (where the site was the same) by 0.005 eV (0.3%), and more held layers by 0.05 eV (3.1%), where the percentages are of those energies' mean size.", "series": ["Thermal ALD on Mo₃Si(110) with SiH3N(CH3)2, in which the metal's precursor changes", "Thermal ALD on Mo₃Si(110) from MoO2Cl2, in which the co-reactant changes", "Thermal ALD from MoO2Cl2 and SiH3N(CH3)2, in which the film or its face changes"], "conditions": "MoO2Cl2 at 10 Pa for 2 s, then SiH3N(CH3)2 at 100 Pa for 10 s, each followed by 5 s in vacuum.", "method": {"slab": "The slab was cut from the crystal at rev-vdW-DF2's lattice (a = 4.891 Å), and is 6.7 Å thick, with its lowest 44% of atoms held and Si outermost. In rev-vdW-DF2 it had the lowest surface energy of 15 endings of 5 low-index faces that aren't polar, each in its smallest cell, at chemical potentials midway between those of the film's equilibria with its two neighbouring solids.", "dft": "Plane-wave PAW DFT in our DFT code. Each adsorbed fragment and each step was calculated alone on a slab about 11 to 14 Å wide. Learned potentials proposed poses and paths, and rev-vdW-DF2 gave the structures and the adsorbates' harmonic vibrations. r²SCAN+rVV10, optB88-vdW and RPBE are single points on those. optB88-vdW is close kin to rev-vdW-DF2, so their agreement shows little. RPBE has no dispersion, and can leave a molecule unbound on those structures, which acts as a false barrier to its landing, so its kinetics means little for bulky precursors.", "network": "The steps were listed by rule: the loss of each ligand, the scissions of small fragments, chosen transfers of H and of ligands, and the ways to volatile products. A step outside that list may be faster. A metal complex or silane that any of our cycles doses is taken only in the pose in which it lands, even where a step makes it on the face. Some have a form that is lower by 0.2 to about 2 eV, so such a step can be far too slow. A larger ligand breaks down only by the one or two routes that a rough search with the learned potential PET-MAD found easiest, and takes H in one order. That choice matters: for one Ru precursor, adding other cycles' carbon fragments cut the growth 7 to 600 times, and the precursor's own deposition thousands of times.", "rates": "Harmonic transition-state theory, on the adsorbates' own modes less a saddle's lowest, with those under 50 cm⁻¹ raised to that, and ideal gases with their full entropy. There's no tunnelling, and equivalent paths count once. Diffusion and a molecule's landing in its adsorbed state are assumed to have no barrier. An atom joins or leaves a solid, with no barrier, as a bare adatom. On a flat face a lone one usually lies well above the solid, so the last ligand may leave more easily at a real step or island. A metal atom can also do so with one of the face's O, as at a kink, and in a further run with one halogen. Either can give etching, which may or may not be real. Where DFT's layers of a compound film's own elements, or of Al or Zn, gather into islands, atoms also pass straight between those and the solids, which can speed etching as well as growth, though a step's values are a lone adatom's. Other atoms first have to leave theirs.", "simulation": "Our own mean-field rate equations, with 15 sites a nm² and nothing fitted to measurements, ran from the clean face for up to 100 cycles. Residues can go on building up for thousands, so even a growth that isn't marked as still changing may later fall, or stop. By-products never return, one with a metal, Si or B but no C or H leaves no faster than its vapour pressure in that functional allows (where it isn't also a reactant, and the calculated solids and 100 Pa of O2 can make it up; RPBE's is often many powers of ten above the others', and can give false etching), and the face keeps its structure. In a cycle, residues stay on top and block the face, and a solid that their chemical potentials favour is only noted. The precursor was also run by itself, on the steps that all its cycles on this face share, and once more with its metal's carbides, nitrides, oxides and phosphides free to grow and one atomic layer of the film within reach. Any carbon of its own can also become graphite, with no barrier, in a third such run, and in no other. In those three its own O, and its N except on a nitride, are crowded as its other fragments are. No other solid has a surface of its own, so the model can miss the growth of an oxide that ends a real window. The cycles ended sooner only where they repeated exactly, or were very slow to integrate. Any others are marked as still changing if their deposit varied by over 5% plus 0.005 atoms a nm² in the last 30, unless they swing. A swing's mean can depend on the time steps. The metal and each calculated compound of the film's two elements can grow, with no barrier to nucleation or to mixing, though a bare metal atom reaches a compound only through its pure solid, and one atomic layer of the earlier film can react in each cycle, or in the whole of a reactant's run by itself. Many windows rest on that depth. Si or B that nothing takes up stays adsorbed, so its dose limits itself by assumption. Bare foreign adatoms that are under 1e-20 a site name no solid, unless the face also holds islands of them, or bare carbon chains.", "crowding": "A fragment's binding weakens as in DFT's layers of it, or of one with the same two or more atoms other than H, and steeply beyond the densest, which a small cell can make too sharp for a large ligand. Any other, and NH3, is raised by the layer's spreading pressure times its van der Waals footprint, and if it's volatile by at most its binding. Any attraction in DFT's layers is left out, unless single atoms gather into islands. A gas with a calculated vapour pressure counts as volatile above 1e-4 Pa, a sharp switch that can itself start or stop the growth. Only this cycle's own layers lend their curves, so another cycle on this face may crowd the same fragment differently. A molecule that may lie on top of the layer takes almost no room, so one that evaporates slowly can pile up past a layer. A metal complex's saddle is raised as its reactants are, and any other by the mean of its two sides. There are no hydrogen bonds between unlike species, so NH3 and H2O are hindered too much. In 5678 of our rev-vdW-DF2 calculations of a fragment or a saddle in a layer of another, made after this rule was chosen, the mean rise was 0.52 eV, and 0.80 eV by this rule, whose mean error was 0.50 eV (77% of the rises' mean size). 40% of those layers were of O, CO, Cl or F, and 75% on pure metals. A full layer can jam, since a step's products need their whole size in it, which can give a false lack of growth. Growth can be very sensitive to those sizes: making one residue 7% smaller cut one cycle's a hundredfold, and giving fragments that differ only in H their own sizes, in place of one, moved some onsets by over 200 K, in several functionals alike. The model also assumes that H crowds only H, that bare metal atoms crowd only each other, that a co-reactant's own O, N, halogen, Si, B, Al or Zn species crowd only each other (but for O beside a halide or oxide precursor), and that all the rest crowd each other. In DFT's layers those groups do crowd each other. The assumption stands in for a real layer's defects and for reactions on top of it, so the groups' amounts can add up to more than a real face holds. One further run has a single group. Where a layer was calculated in two cells, and its lone fragment binds more strongly in the wider one than in the narrower, that gain is left out, as is any smaller repulsion."}, "checks_against_measurements": ["This model missed our pass mark against published processes (70% of each outcome right, and temperatures within 50 K, better than guessing their median and 75% in order). So did an earlier version, whose cases guided its changes. It ran at its own doses, on flat faces, and is fitted to no case, but wasn't built blind to any. Growth counted, self-limited or not, at any temperature that the paper tried, unless one foreign solid stayed favoured. The figures are rev-vdW-DF2's. Its new cases are too few for a pass. Of 6 processes that grew the metal, it grew it in 3, but all of those are just old cases with one more dose. In 6 that grew an oxide or a nitride, it grew no metal, but nothing else either. For 7 precursors, its temperatures of decomposition were a mean 219 K from the published ones (42% of the absolute temperature; +162 K with its sign), or 120 K (23%; +40 K) if their carbon can become graphite, against 85 K for guessing their median. Many of the published ones are only upper bounds, and one is disputed. On the old cases, which are no test of the changes, it grew the metal in 19 of the 24 that did (RPBE in 4, and rev-vdW-DF2 in 2 if every adsorbate crowds every other), and wrongly in 3 of the 11 that didn't. It was off by 78 K (16%; +58 K) in 18 lowest reported temperatures of growth, against 47 K for guessing, and by 267 K (50%; +255 K) in 8 of decomposition, or 126 K (24%; +37 K) with graphite, against 86 K. Temperatures outside 50 to 650 °C count as those ends, and without graphite 9 of the 15 precursors didn't decompose below 650 °C. Most of the processes that grew the metal burn the ligands of Ru, Rh or Ir, and none confirms the model's growth from a chloride, or of a silicide or an aluminide.", "Against the tabulated enthalpies of 26 whole reactions of 12 precursors (halides, carbonyls and RuO₄), for each molecule of precursor, the mean absolute error was 1.57 eV (47% of the mean size) in rev-vdW-DF2, 1.59 (47%) in r²SCAN+rVV10, 1.94 (57%) in optB88-vdW and 1.76 (52%) in RPBE. Every one was too far uphill in every method, so the methods' spread doesn't show this error. VASP repeated three of them in all but RPBE, and was a further 0.05 to 0.36 eV uphill (2% to 13% of the error). In rev-vdW-DF2, 93 differences between them of over 0.3 eV (5.1 on average) were 15% off, and 95% had the right sign. So rev-vdW-DF2 missed our pass mark (0.5 eV and 15%). For 3 that burn two precursors' ligands, the mean absolute error was 5.53 eV (8.9% of the mean size) in rev-vdW-DF2, 4.46 (7.1%) in r²SCAN+rVV10, 5.67 (9.1%) in optB88-vdW and 4.88 (7.8%) in RPBE. So rev-vdW-DF2 missed our pass mark (the same).", "Against 15 barriers of small molecules on Ru, Rh, Ir and NiAl, derived from measurements (three are those of functionals that match molecular beams, one of them RPBE), the mean absolute error was 0.41 eV (46% of the mean size) in rev-vdW-DF2, 0.50 (55%) in r²SCAN+rVV10, 0.35 (39%) in optB88-vdW and 0.16 (18%) in RPBE. On average rev-vdW-DF2 put the 7 from the gas 0.56 eV (77%) too low, the 5 splittings on the surface 0.29 eV (31%) too low and the 3 recombinations 0.28 eV (22%) too high. In rev-vdW-DF2, 29 differences between them of over 0.2 eV (0.87 on average) were 58% off, and 86% had the right sign. So rev-vdW-DF2 missed our pass mark (0.2 eV and 25%, with differences under 50% off and 85% right in sign). RPBE met it. Trends between faces are barely tested. No measured case had a halogen, a precursor or a large ligand, or was on Mo or a silicide.", "Against 9 binding energies of H, O and small molecules on Ru, Rh and Ir, derived from measurements, the mean absolute error was 0.33 eV (29% of the mean size) in rev-vdW-DF2, 0.49 (43%) in r²SCAN+rVV10, 0.33 (29%) in optB88-vdW and 0.29 (25%) in RPBE. In rev-vdW-DF2, all of them were too strong. RPBE's error is mostly that of NH₃ and two alkanes, which it binds too weakly or not at all. In rev-vdW-DF2, 7 differences between them of over 0.2 eV (0.61 on average) were 25% off, and 100% had the right sign. So rev-vdW-DF2 missed our pass mark (0.2 eV and 25%, with differences under 50% off and 85% right in sign). Trends between faces are barely tested. No measured case had a halogen, a precursor or a large ligand, or was on Mo or a compound."], "this_network": {"fragments": 100, "steps": {"with a saddle": 167, "with no saddle on their lowest proposed path": 4, "with an estimated top": 2, "dropped, since a fragment of theirs falls apart by itself": 1}, "layers": 22}, "how_steps_are_given": "Each functional's list is the reaction energy and the barrier (electronic, in eV), and log10 of the rate constant per second at 200, 300 and 400 °C. All are for the bare face, and count from reactants that lie apart, so crowding changes them. A rate is the constant times each reactant's coverage, and a landing's is for one site at its dose's pressure. The bonds and the prefactor are rev-vdW-DF2's, and the prefactor goes with the electronic barrier at 300 °C. The lists of fastest steps rank only scissions, chosen transfers and desorption, and not additions or most other reverse steps, which may be faster.", "cycle": {"simulation": "rev-vdW-DF2's at 575 °C", "outcome": "self-limited growth, off the film's composition, with solid SiO2 favoured", "its last cycle's balance for each Mo atom, to two figures, without traces but with side reactions, which an endless supply of gas can make huge": "MoO2Cl2(g) + 5 SiH3N(CH3)2(g) → MoSi2(s) + 5 CH3NCH2(g) + SiCl2(g) + 2 SiO(g) + 10 H2(g)", "route": "One closed route along that cycle's net flows, for one unit of MoSi2. Others run beside it, so its net reaction needn't be the balance.", "net": {"reaction": "MoO2Cl2(g) + 5 SiH3N(CH3)2(g) → MoSi2(s) + 5 CH3NCH2(g) + SiCl2(g) + 2 SiO(g) + 10 H2(g)", "electronic energy, and free energy at 200, 300 and 400 °C with each gas at 1 bar, in eV": {"rev-vdW-DF2": [8.54, 0.04, -1.46, -2.98], "r²SCAN+rVV10": [10.25, 1.75, 0.25, -1.27], "optB88-vdW": [9.03, 0.53, -0.98, -2.49], "RPBE": [7.92, -0.58, -2.08, -3.6]}, "agreement": "The functionals disagree on the sign at 300 °C, where they differ by up to 2.33 eV, or 195% of its mean size.", "by_other_methods": {"about": "Enthalpy at 298 K, partly from measurement. The gases and the solid's free atoms are in each method, in Gaussians, with rev-vdW-DF2's vibrations. The atoms condense by their elements' measured enthalpies of sublimation (CRC Handbook, 2000), and a compound forms from its elements in rev-vdW-DF2. It has no spin–orbit coupling, whose lowering of a heavy atom would put deposition further downhill. No rate or simulation uses it. Against the tabulated enthalpies of 12 reductions of gaseous halides and oxides by H₂, the mean absolute error was 0.46 eV (20% of the mean size) in ωB97M-V, 0.55 (23%) in ωB97M(2) and 0.35 (15%) in CCSD(T). So ωB97M-V missed our pass mark (0.5 eV and 15%). On the 26 reactions by which the slabs' methods were checked, the mean absolute error was 0.72 eV (21% of the mean size) in ωB97M-V, 0.85 (25%) in ωB97M(2) and 0.32 (9.4%) in CCSD(T). On the 3 that burn ligands, the mean absolute error was 1.68 eV (2.7% of the mean size) in ωB97M-V, 1.68 (2.7%) in ωB97M(2) and 0.32 (2.1%) in CCSD(T) (on the 1 that gave a value). No scored case had Rh or Ir.", "enthalpy_at_25_°C_eV": {"CCSD(T)": 6.65, "ωB97M-V": 6.6, "ωB97M(2)": 7.51}}}, "doses": [{"dose": "MoO2Cl2", "sum": "8/7 MoSi2(s) + MoO2Cl2(g) → 3/7 Mo5Si3(s) + SiCl2(g) + 2 O*", "steps": [{"step": "MoO2Cl2(g) → MoO2Cl2*", "rev-vdW-DF2": [-2.97, 0.0, 3.8, 3.7, 3.7], "r²SCAN+rVV10": [-3.19, 0.0, 3.8, 3.7, 3.7], "optB88-vdW": [-2.95, 0.0, 3.8, 3.7, 3.7], "RPBE": [-0.97, 0.0, 3.8, 3.7, 3.7]}, {"step": "MoO2Cl2* → MoO2Cl* + Cl*", "rev-vdW-DF2": [-0.13, 0.3, 9.6, 10.2, 10.6], "r²SCAN+rVV10": [-0.15, 0.3, 9.7, 10.2, 10.6], "optB88-vdW": [-0.12, 0.32, 9.4, 10.0, 10.5], "RPBE": [-0.59, 0.0, 12.9, 12.9, 12.9], "bonds_at_the_saddle": "Mo–Cl 3.25 Å", "log10_prefactor": 12.8}, {"step": "MoO2Cl* → MoO2* + Cl*", "rev-vdW-DF2": [-0.09, 0.36, 9.1, 9.8, 10.2], "r²SCAN+rVV10": [0.0, 0.44, 8.3, 9.1, 9.6], "optB88-vdW": [-0.08, 0.35, 9.2, 9.8, 10.3], "RPBE": [-0.13, 0.45, 8.1, 8.9, 9.5], "bonds_at_the_saddle": "Mo–Cl 3.69 Å", "log10_prefactor": 12.9}, {"step": "MoO2* → MoO* + O*", "rev-vdW-DF2": [0.81, 1.22, 0.1, 2.4, 3.9], "r²SCAN+rVV10": [0.9, 1.28, -0.5, 1.9, 3.5], "optB88-vdW": [0.82, 1.21, 0.2, 2.4, 4.0], "RPBE": [0.94, 1.32, -1.0, 1.4, 3.1], "bonds_at_the_saddle": "Mo–O 2.89 Å", "log10_prefactor": 13.1}, {"step": "MoO* → Mo(s) + O*, as at a kink, with no saddle by assumption", "reaction_energy_eV": {"rev-vdW-DF2": -0.57, "r²SCAN+rVV10": -0.6, "optB88-vdW": -0.57, "RPBE": -0.37}}, {"step": "SiCl2* → SiCl2(g)", "rev-vdW-DF2": [2.38, 2.38, -7.2, -3.0, -0.1], "r²SCAN+rVV10": [2.67, 2.67, -10.4, -5.6, -2.3], "optB88-vdW": [2.33, 2.33, -6.7, -2.6, 0.3], "RPBE": [1.65, 1.65, 0.5, 3.3, 5.3], "log10_prefactor": 17.9}, {"step": "SiCl* + Cl* → SiCl2*", "rev-vdW-DF2": [-0.01, 0.41, 8.0, 8.8, 9.3], "r²SCAN+rVV10": [0.02, 0.48, 7.3, 8.2, 8.8], "optB88-vdW": [-0.05, 0.39, 8.2, 9.0, 9.5], "RPBE": [0.03, 0.33, 8.8, 9.5, 9.9], "bonds_at_the_saddle": "Cl–Si 2.25 Å", "log10_prefactor": 12.4}, {"step": "5/7 MoSi2(s) → 1/7 Mo5Si3(s) + Si*", "times": "3", "reaction_energy_eV": {"rev-vdW-DF2": 0.2, "r²SCAN+rVV10": 0.25, "optB88-vdW": 0.17, "RPBE": 0.26}}, {"step": "1/2 Mo(s) + Si* → 1/2 MoSi2(s)", "times": "2", "reaction_energy_eV": {"rev-vdW-DF2": -0.33, "r²SCAN+rVV10": -0.4, "optB88-vdW": -0.3, "RPBE": -0.4}}, {"step": "Cl* + Si* → SiCl*", "rev-vdW-DF2": [0.14, 0.37, 8.5, 9.2, 9.6], "r²SCAN+rVV10": [0.07, 0.43, 7.8, 8.7, 9.2], "optB88-vdW": [0.07, 0.35, 8.7, 9.4, 9.8], "RPBE": [-0.12, 0.26, 9.6, 10.1, 10.5], "bonds_at_the_saddle": "Si–Cl 2.30 Å", "log10_prefactor": 12.5}]}, {"dose": "SiH3N(CH3)2", "sum": "3/7 Mo5Si3(s) + 5 SiH3N(CH3)2(g) + 2 O* → 15/7 MoSi2(s) + 5 CH3NCH2(g) + 2 SiO(g) + 10 H2(g)", "steps": [{"step": "SiH3N(CH3)2(g) → SiH3N(CH3)2*", "times": "5", "rev-vdW-DF2": [-2.26, 0.0, 5.0, 4.9, 4.9], "r²SCAN+rVV10": [-2.46, 0.0, 5.0, 4.9, 4.9], "optB88-vdW": [-2.1, 0.0, 5.0, 4.9, 4.9], "RPBE": [-1.1, 0.0, 5.0, 4.9, 4.9]}, {"step": "SiH3N(CH3)2* → SiH2N(CH3)2* + H*", "times": "5", "rev-vdW-DF2": [0.24, 0.24, 10.7, 11.2, 11.5], "r²SCAN+rVV10": [0.29, 0.29, 10.2, 10.8, 11.2], "optB88-vdW": [0.26, 0.26, 10.5, 11.0, 11.4], "RPBE": [0.28, 0.28, 10.3, 10.9, 11.3], "bonds_at_the_saddle": "Si–H 2.33 Å", "log10_prefactor": 13.3}, {"step": "SiH2N(CH3)2* → SiHN(CH3)2* + H*", "times": "5", "rev-vdW-DF2": [0.35, 0.35, 9.4, 10.1, 10.6], "r²SCAN+rVV10": [0.38, 0.38, 9.0, 9.8, 10.3], "optB88-vdW": [0.36, 0.36, 9.2, 10.0, 10.5], "RPBE": [0.46, 0.46, 8.2, 9.1, 9.7], "bonds_at_the_saddle": "Si–H 2.53 Å", "log10_prefactor": 13.1}, {"step": "SiHN(CH3)2* → SiN(CH3)2* + H*", "times": "5", "rev-vdW-DF2": [0.27, 0.28, 10.6, 11.1, 11.5], "r²SCAN+rVV10": [0.28, 0.28, 10.5, 11.0, 11.4], "optB88-vdW": [0.44, 0.44, 8.8, 9.6, 10.2], "RPBE": [0.31, 0.31, 10.1, 10.8, 11.2], "bonds_at_the_saddle": "Si–H 2.46 Å", "log10_prefactor": 13.6}, {"step": "SiN(CH3)2* → N(CH3)2* + Si*", "times": "5", "rev-vdW-DF2": [-0.09, 0.21, 11.5, 11.9, 12.1], "r²SCAN+rVV10": [-0.09, 0.24, 11.2, 11.6, 11.9], "optB88-vdW": [-0.08, 0.2, 11.6, 12.0, 12.2], "RPBE": [-0.01, 0.14, 12.3, 12.5, 12.7], "bonds_at_the_saddle": "N–Si 2.77 Å", "log10_prefactor": 13.8}, {"step": "N(CH3)2* → CH3NCH2* + H*", "times": "5", "rev-vdW-DF2": [0.37, 0.94, 4.1, 5.6, 6.6], "r²SCAN+rVV10": [0.41, 1.01, 3.3, 5.0, 6.1], "optB88-vdW": [0.44, 1.02, 3.2, 4.9, 6.1], "RPBE": [0.55, 1.06, 2.8, 4.6, 5.8], "bonds_at_the_saddle": "C–H 1.56 Å", "log10_prefactor": 13.9}, {"step": "CH3NCH2* → CH3NCH2(g)", "times": "5", "rev-vdW-DF2": [1.68, 1.68, 1.1, 4.0, 6.1], "r²SCAN+rVV10": [1.74, 1.74, 0.4, 3.5, 5.6], "optB88-vdW": [1.66, 1.66, 1.2, 4.1, 6.2], "RPBE": [0.68, 0.68, 11.7, 12.8, 13.1], "log10_prefactor": 18.8}, {"step": "1/7 Mo5Si3(s) + Si* → 5/7 MoSi2(s)", "times": "3", "reaction_energy_eV": {"rev-vdW-DF2": -0.2, "r²SCAN+rVV10": -0.25, "optB88-vdW": -0.17, "RPBE": -0.26}}, {"step": "Si* + O* → SiO*", "times": "2", "rev-vdW-DF2": [-0.15, 0.57, 6.6, 7.7, 8.4], "r²SCAN+rVV10": [-0.24, 0.6, 6.3, 7.4, 8.2], "optB88-vdW": [-0.15, 0.57, 6.5, 7.6, 8.4], "RPBE": [-0.25, 0.67, 5.5, 6.8, 7.6], "bonds_at_the_saddle": "O–Si 2.29 Å", "log10_prefactor": 12.7}, {"step": "SiO* → SiO(g)", "times": "2", "rev-vdW-DF2": [2.7, 2.7, -11.7, -6.8, -3.4], "r²SCAN+rVV10": [3.11, 3.11, -16.1, -10.5, -6.5], "optB88-vdW": [2.52, 2.52, -9.8, -5.3, -2.1], "RPBE": [2.16, 2.16, -6.0, -2.1, 0.6], "log10_prefactor": 16.9}, {"step": "2 H* → H2*", "times": "10", "rev-vdW-DF2": [-0.2, 0.04, 13.0, 13.1, 13.1], "r²SCAN+rVV10": [-0.16, 0.1, 13.0, 13.1, 13.1], "optB88-vdW": [-0.27, 0.0, 13.0, 13.1, 13.1], "RPBE": [-0.3, 0.0, 13.0, 13.1, 13.1], "bonds_at_the_saddle": "H–H 1.39 Å", "log10_prefactor": 13.4}, {"step": "H2* → H2(g)", "times": "10", "rev-vdW-DF2": [0.38, 0.38, 11.6, 12.2, 12.5], "r²SCAN+rVV10": [0.45, 0.45, 10.9, 11.5, 12.0], "optB88-vdW": [0.32, 0.32, 12.2, 12.6, 12.9], "RPBE": [0.16, 0.16, 13.0, 13.1, 13.1], "log10_prefactor": 15.5}]}]}, "competing_reactions": {"fastest_steps_of_each_reactant_and_ligand": {"MoO2Cl2*": [{"step": "MoO2Cl2* → MoO2Cl* + Cl*", "values": "as above"}, {"step": "MoO2Cl2* → MoOCl2* + O*", "rev-vdW-DF2": [0.03, 0.72, 5.9, 7.2, 8.2], "r²SCAN+rVV10": [0.09, 0.72, 5.9, 7.3, 8.2], "optB88-vdW": [0.02, 0.7, 6.1, 7.4, 8.3], "RPBE": [-0.2, 0.55, 7.7, 8.7, 9.5], "bonds_at_the_saddle": "Mo–O 2.71 Å", "log10_prefactor": 13.6}, {"step": "MoO2Cl2* + Si* → MoO2Cl* + SiCl*", "rev-vdW-DF2": [0.01, 0.83, 3.7, 5.2, 6.3], "r²SCAN+rVV10": [-0.08, 0.79, 4.1, 5.6, 6.6], "optB88-vdW": [-0.04, 0.82, 3.7, 5.3, 6.3], "RPBE": [-0.71, 0.68, 5.3, 6.6, 7.5], "bonds_at_the_saddle": "Mo–Cl 3.60 Å, Cl–Si 2.19 Å", "log10_prefactor": 12.5}, {"step": "MoO2Cl2* → MoO2Cl2(g)", "rev-vdW-DF2": [2.97, 2.97, -12.4, -7.0, -3.3], "r²SCAN+rVV10": [3.19, 3.19, -14.7, -8.9, -4.9], "optB88-vdW": [2.95, 2.95, -12.2, -6.9, -3.2], "RPBE": [0.97, 0.97, 8.9, 10.6, 11.7], "log10_prefactor": 19.1}], "SiH3N(CH3)2*": [{"step": "SiH3N(CH3)2* → SiH2N(CH3)2* + H*", "values": "as above"}, {"step": "SiH3N(CH3)2* → N(CH3)2* + SiH3*", "rev-vdW-DF2": [0.44, 1.54, -1.8, 1.0, 2.9], "r²SCAN+rVV10": [0.49, 1.66, -3.1, -0.1, 2.0], "optB88-vdW": [0.46, 1.52, -1.7, 1.1, 3.0], "RPBE": [0.46, 1.6, -2.4, 0.4, 2.5], "bonds_at_the_saddle": "N–Si 3.22 Å", "log10_prefactor": 14.5}, {"step": "SiH3N(CH3)2* → SiH3N(CH3)2(g)", "rev-vdW-DF2": [2.26, 2.26, -4.4, -0.3, 2.5], "r²SCAN+rVV10": [2.46, 2.46, -6.5, -2.0, 1.1], "optB88-vdW": [2.1, 2.1, -2.6, 1.1, 3.8], "RPBE": [1.1, 1.1, 7.9, 9.9, 11.2], "log10_prefactor": 19.6}]}, "the_precursor_alone": {"about": "One dose and purge of the precursor on the clean face at 400 °C, in rev-vdW-DF2's simulation.", "gases_given_off_less_taken_up_per_nm2": {"MoO2Cl2(g)": -10, "MoOCl3(g)": 5.8, "SiCl4(g)": 0.6, "MoCl4(g)": 0.014}, "left_on_each_nm2": {"O*": 14, "SiO*": 0.17}, "one_of_its_routes": "MoO2Cl2(g) → 1/3 Mo(s) + 2/3 MoOCl3(g) + 4/3 O*", "steps": [{"step": "MoO2Cl2(g) → MoO2Cl2*", "values": "as above"}, {"step": "MoO2Cl2* → MoO2Cl* + Cl*", "values": "as above"}, {"step": "MoO2Cl* → MoOCl* + O*", "rev-vdW-DF2": [0.12, 0.81, 4.6, 6.1, 7.1], "r²SCAN+rVV10": [0.15, 0.85, 4.2, 5.7, 6.8], "optB88-vdW": [0.12, 0.8, 4.7, 6.2, 7.2], "RPBE": [0.18, 0.99, 2.6, 4.4, 5.7], "bonds_at_the_saddle": "Mo–O 2.42 Å", "log10_prefactor": 13.2}, {"step": "MoOCl* → MoO* + Cl*", "times": "1/3", "rev-vdW-DF2": [0.6, 3.1, 4.7, 5.9], "r²SCAN+rVV10": [0.75, 0.97, 2.0, 3.8, 5.1], "optB88-vdW": [0.62, 0.89, 2.9, 4.6, 5.7], "RPBE": [0.63, 1.02, 1.5, 3.4, 4.7], "bonds_at_the_saddle": "Mo–Cl 3.73 Å", "log10_prefactor": 12.4}, {"step": "MoOCl* + Cl* → MoOCl2*", "times": "2/3", "rev-vdW-DF2": [0.03, 0.17, 10.4, 10.7, 10.9], "r²SCAN+rVV10": [0.09, 0.21, 9.9, 10.3, 10.6], "optB88-vdW": [0.02, 0.16, 10.5, 10.8, 11.0], "RPBE": [0.2, 0.41, 7.8, 8.5, 9.1], "bonds_at_the_saddle": "Mo–Cl 2.75 Å", "log10_prefactor": 12.2}, {"step": "MoOCl2* + Cl* → MoOCl3*", "times": "2/3", "rev-vdW-DF2": [0.19, 0.33, 8.8, 9.4, 9.9], "r²SCAN+rVV10": [0.18, 0.35, 8.6, 9.3, 9.7], "optB88-vdW": [0.19, 0.31, 9.0, 9.6, 10.0], "RPBE": [0.49, 0.49, 7.0, 8.0, 8.7], "bonds_at_the_saddle": "Mo–Cl 3.65 Å", "log10_prefactor": 12.4}, {"step": "MoOCl3* → MoOCl3(g)", "times": "2/3", "rev-vdW-DF2": [3.24, 3.24, -13.8, -8.0, -3.9], "r²SCAN+rVV10": [3.25, 3.25, -13.9, -8.0, -4.0], "optB88-vdW": [3.18, 3.18, -13.2, -7.4, -3.4], "RPBE": [1.2, 1.2, 8.0, 10.0, 11.4], "log10_prefactor": 20.5}, {"step": "MoO* → Mo(s) + O*, as at a kink, with no saddle by assumption", "times": "1/3", "values": "as above"}]}, "by_thermodynamics": {"about": "Each reactant's most favourable overall reaction by itself or with the film, whatever its rate, among the calculated solids and this network's gases, by rev-vdW-DF2's free energy at 300 °C.", "MoO2Cl2": {"reaction": "Mo3Si(s) + MoO2Cl2(g) → MoCl2(s) + SiO2(s) + 3 Mo(s)", "electronic energy, and free energy at 200, 300 and 400 °C with each gas at 1 bar, in eV": {"rev-vdW-DF2": [-3.62, -2.4, -2.17, -1.94], "r²SCAN+rVV10": [-4.18, -2.96, -2.73, -2.5], "optB88-vdW": [-4.03, -2.81, -2.58, -2.35], "RPBE": [-2.01, -0.79, -0.56, -0.33]}, "agreement": "The functionals agree on the sign at 300 °C, where they differ by up to 2.17 eV, or 108% of its mean size."}, "SiH3N(CH3)2": {"reaction": "53/16 Mo3Si(s) + SiH3N(CH3)2(g) → 19/16 Mo5Si3(s) + 1/4 Si3N4(s) + 2 Mo2C(s) + 9/2 H2(g)", "electronic energy, and free energy at 200, 300 and 400 °C with each gas at 1 bar, in eV": {"rev-vdW-DF2": [-1.66, -4.09, -4.44, -4.81], "r²SCAN+rVV10": [-1.33, -3.76, -4.12, -4.48], "optB88-vdW": [-1.66, -4.09, -4.44, -4.81], "RPBE": [-0.62, -3.06, -3.41, -3.78]}, "agreement": "The functionals agree on the sign at 300 °C, where they differ by up to 1.03 eV, or 25% of its mean size."}}, "decomposition_in_the_gas": {"method": "Single points in Gaussian bases in our DFT code, on PBE0-D3(BJ) structures, for the single steps that a search with the learned potential OrbMol-v2 found likeliest. Saddles have transition-state theory's rates, and bonds that break without one a ceiling, from rejoining at every collision. The rates are for 10 Pa of the vapour in 100 Pa of N2, and are forward ones alone, so less is lost where the products rejoin. Surfaces, chains and routes of several steps aren't counted, and can be far faster. Against 5 measured rates of silanes' and aluminium alkyls' eliminations at high pressure, the rates were off by a mean factor of 18.1 in ωB97M-V, 19.8 in PBE0-D3(BJ) and 86.0 in r²SCAN-D4. As free-energy barriers, in ωB97M-V, 8 differences between them of over 0.2 eV (0.68 on average) were 29% off, and 100% had the right sign. So ωB97M-V missed our pass mark (tenfold, with differences under 50% off and 85% right in sign). No transition metal's rate was checked, nor the slowing at low pressure. These rates aren't in the simulation.", "MoO2Cl2": {"fastest_at_400_°C": "MoO2Cl2 → MoO2Cl + Cl", "log10 of a ceiling on the calculated channels' forward rate per second at 200, 300 and 400 °C": {"ωB97M-V": [-27.8, -20.4, -15.4], "PBE0-D3(BJ)": [-28.8, -21.3, -16.1], "r²SCAN-D4": [-30.6, -22.7, -17.2], "ωB97M(2)": [-29.0, -21.4, -16.2], "CCSD(T)": [-27.8, -20.5, -15.4]}}, "SiH3N(CH3)2": {"fastest_at_400_°C": "SiH3N(CH3)2 → SiHN(CH3)2 + H2", "log10 of the calculated channels' forward rate per second at 200, 300 and 400 °C": {"ωB97M-V": [-14.8, -9.8, -6.3], "PBE0-D3(BJ)": [-13.4, -8.7, -5.3], "r²SCAN-D4": [-12.9, -8.3, -4.9], "ωB97M(2)": [-15.8, -10.6, -7.0], "CCSD(T)": [-15.0, -10.0, -6.5]}}}}, "simulated_growth": {"about": "Simulated every 25 °C. Growth is the metal's atoms a nm² in the last cycle, and counts from 0.15. It's unlimited, as in chemical vapour deposition, if it's over 30 or if a dose of the precursor by itself still deposits over a quarter as much after 200 to 1,900 s of it, on the shared steps, which lack any traps or routes that this cycle's add. That deposit may then still be changing, by tenfold or more. What one reactant deposits otherwise is named at about that share, and etching is a net loss of the metal. Such rates assume an endless supply of gas. Self-limited growth needn't be saturated, since the cycle may clear the residues that stop a reactant by itself. A window is where growth is self-limited, the metal's share of the deposit is within 9 at.% of the film's, the precursor doesn't go on depositing with its residues, and no foreign solid is named. One is named only if it's favoured at the end of every dose (in unlimited growth, of the precursor's), among the elements and the incomplete set of compounds, nearly all binary, that were calculated. The face also has to hold over one atom a nm² of each of its foreign elements, even if only in whole ligands, so a solid may be favoured within a window too. Of several, the one that gains most for each of its atoms is named, though another may be more stable. Where the cycles swing, and no solid passes that test in all of them, one that passes it in over half of them is named. All four functionals put every checked deposition from a halide, a carbonyl or RuO4 too far uphill, by about half of its enthalpy's mean size, so a lack of growth, or etching, may be false even where they agree.", "doubt": "SiO leaves as fast as its vapour pressure in the model allows at 550 to 650 °C in rev-vdW-DF2; 550 to 650 °C in optB88-vdW; 425 to 550 °C in RPBE. That rate is an upper bound, and the pressure can be several powers of ten off, so any etching, onset or end of growth there is unsure. Near or below the simulated amounts of O*, DFT's layers rebuild the face or react, so their saturation is unsure, and a real face may go on reacting.", "rev-vdW-DF2": {"outcomes": {"50 to 100 °C": "no growth of Mo3Si, with solid SiO2 favoured", "125 °C": "no growth of Mo3Si, with solid C favoured", "150 to 550 °C": "no growth of Mo3Si, with solid SiO2 favoured", "575 to 625 °C": "self-limited growth, off the film's composition, with solid SiO2 favoured", "650 °C": "self-limited growth, off the film's composition; a dose converts or removes nearly all of the main solid within reach, so the amounts may depend on that assumed depth"}, "°C": [100, 150, 200, 250, 300, 350, 400], "Mo in a cycle": [0.018, 0, 0, 0, 0, 0, 0], "Si in a cycle": [0.037, 0.009, 0, 0, 0, 0, 0], "Mo from the precursor alone": [0.0071, 0, 0, 0, -0.01, 0, 0], "still_changing_in_the_last_cycle": "100 to 175 °C", "where_the_layer_swings_from_cycle_to_cycle_so_that_the_last_ones'_mean_is_given": "650 °C", "at_400_°C_where_the_cycles_give_no_growth": {"left_on_each_nm2": {"O*": 15, "SiO*": 5.9, "Si*": 0.16}, "most_limiting_step": "The face is still slowly filling with O, of which the doses remove less than they bring."}}, "r²SCAN+rVV10": {"outcomes": {"50 to 150 °C": "no growth of Mo3Si, with solid SiO2 favoured", "175 °C": "no growth of Mo3Si, with solid C favoured", "200 to 650 °C": "no growth of Mo3Si, with solid SiO2 favoured"}, "°C": [100, 150, 200, 250, 300, 350, 400], "Mo in a cycle": [0, 0, 0, 0, 0, 0, 0], "Si in a cycle": [0.0092, 0, 0.0086, 0, 0, 0, 0], "Mo from the precursor alone": [0, 0.028, 0, 0, 0, 0, 0], "still_changing_in_the_last_cycle": "125 °C", "earlier_cycles_that_did_grow_where_the_last_doesn't,_if_ten_or_more": {"175 °C": 11}, "at_400_°C_where_the_cycles_give_no_growth": {"left_on_each_nm2": {"O*": 15, "SiO*": 5.9, "Si*": 0.22}, "most_limiting_step": "The face is still slowly filling with O, of which the doses remove less than they bring."}}, "optB88-vdW": {"outcomes": {"50 to 550 °C": "no growth of Mo3Si, with solid SiO2 favoured", "575 to 625 °C": "self-limited growth, off the film's composition, with solid SiO2 favoured", "650 °C": "self-limited growth, off the film's composition, with solid SiO2 favoured; a dose converts or removes nearly all of the main solid within reach, so the amounts may depend on that assumed depth"}, "°C": [100, 150, 200, 250, 300, 350, 400], "Mo in a cycle": [0.018, 0, 0, 0, 0, 0, 0], "Si in a cycle": [0.037, 0, 0, 0, 0, 0, 0], "Mo from the precursor alone": [0.008, 0, 0, 0, 0, 0, 0], "still_changing_in_the_last_cycle": "100 to 125 °C", "at_400_°C_where_the_cycles_give_no_growth": {"left_on_each_nm2": {"O*": 15, "SiO*": 5.9, "Si*": 0.11}, "most_limiting_step": "The face is still slowly filling with O, of which the doses remove less than they bring."}}, "RPBE": {"outcomes": {"50 to 425 °C": "no growth of Mo3Si, with solid SiO2 favoured", "450 to 475 °C": "self-limited growth, off the film's composition, with solid SiO2 favoured", "500 to 600 °C": "self-limited growth, off the film's composition; a dose converts or removes nearly all of the main solid within reach, so the amounts may depend on that assumed depth", "625 to 650 °C": "etching; a dose converts or removes nearly all of the main solid within reach, so the amounts may depend on that assumed depth"}, "°C": [100, 150, 200, 250, 300, 350, 400], "Mo in a cycle": [0, 0.01, 0, 0, 0, 0, 0.022], "Si in a cycle": [0, 0.02, 0, 0, 0, 0, 0.044], "Mo from the precursor alone": [0, 0, 0, 0, 0, 0, -0.032], "still_changing_in_the_last_cycle": "150 °C", "earlier_cycles_that_did_grow_where_the_last_doesn't,_if_ten_or_more": {"150 °C": 15, "175 °C": 10}, "at_400_°C_where_the_cycles_give_no_growth": {"left_on_each_nm2": {"O*": 12, "SiO*": 5.9}, "most_limiting_step": "SiO* → SiO(g), in the dose and purge of SiH3N(CH3)2. Its barrier on the bare face is 2.16 eV. Made ten times faster both ways, it raises the growth a few cycles later from 0.022 to 0.22, the most of 15 tried that pile up no residue. Over the last 20 of 200 more cycles the mean growth is 0.22 with that haste, and 0.022 without. The gas's vapour pressure may be what limits it."}}, "rev-vdW-DF2, if every adsorbate crowds every other": {"50 to 550 °C": "no growth of Mo3Si, with solid SiO2 favoured", "575 °C": "self-limited growth, off the film's composition, with solid SiO2 favoured; a dose converts or removes nearly all of the main solid within reach, so the amounts may depend on that assumed depth", "600 to 625 °C": "self-limited growth, off the film's composition, with solid SiO2 favoured", "650 °C": "self-limited growth, off the film's composition"}, "rev-vdW-DF2, if a metal atom can join or leave the film with one halogen, as at a kink": {"50 to 550 °C": "no growth of Mo3Si, with solid SiO2 favoured", "575 to 625 °C": "self-limited growth, off the film's composition, with solid SiO2 favoured", "650 °C": "self-limited growth, off the film's composition; a dose converts or removes nearly all of the main solid within reach, so the amounts may depend on that assumed depth"}}, "one_simulated_cycle": {"about": "Cycle 14 of rev-vdW-DF2's simulation at 575 °C, on each nm². Only the largest amounts are given.", "doses": [{"dose": "MoO2Cl2", "gases_given_off_less_taken_up": {"MoO2Cl2(g)": -0.25, "SiCl2(g)": 0.24, "SiO(g)": 0.15, "MoO2Cl(g)": 0.006}, "left_after_its_purge": {"O*": 15, "SiO*": 5.9}, "change_in_solids": {"MoSi2(s)": -0.32, "Mo5Si3(s)": 0.11}}, {"dose": "SiH3N(CH3)2", "gases_given_off_less_taken_up": {"H2(g)": 2.4, "SiH3N(CH3)2(g)": -1.2, "CH3NCH2(g)": 1.2, "SiO(g)": 0.32}, "left_after_its_purge": {"O*": 14, "SiO*": 5.9, "Si*": 0.13}, "change_in_solids": {"MoSi2(s)": 0.55, "Mo5Si3(s)": -0.11}}]}, "simulated_window_up_to_400_°C": {"rev-vdW-DF2": "none", "r²SCAN+rVV10": "none", "optB88-vdW": "none", "RPBE": "none", "agreement": "No functional has one.", "rev-vdW-DF2, if every adsorbate crowds every other": "none", "rev-vdW-DF2, if a metal atom can join or leave the film with one halogen, as at a kink": "none"}}